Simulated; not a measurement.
{"formula": "KBiMnBr6", "space_group": "P-31c", "property": "refractive index and optical absorption", "method": {"name": "r²SCAN+U+rVV10 by independent particles, moved to HSE06's gap, without excitons, local fields, phonons or spin–orbit coupling", "program": "dft", "known_error": "We have no test on magnets, and in our tests on 54 other crystals with direct gaps over 1.2 eV, it missed the refractive index measured below the gap by 3% on average."}, "notes": ["In a magnet one shift for all transitions is crude, and those within an ion's own shell, which colour many such crystals, are missing. If p, d or f levels of Bi form a band edge, spin–orbit coupling mixes them, which can brighten a weak or forbidden transition, though not one that parity forbids, and can shrink the spread between polarisations.", "Spin–orbit coupling, which is left out, narrows the band gap by an estimated 1.00 eV, and may move the onsets by as much.", "The onsets share the error of HSE06's gap. In our tests on 44 magnetic insulators of 3d metals, HSE06 missed the measured gap, mostly an edge of absorption, by 0.7 eV on average, and was usually too wide.", "The remaining notes are on the crystal's structure and ground state.", "In our tests on five chlorides and bromides, the gap in r²SCAN with a U was up to 1.5 eV too narrow.", "With spin–orbit coupling a gap in r²SCAN+U+rVV10 is usually too narrow, so it needn't be nearer the real one than the gap without.", "r²SCAN+U+rVV10 can choose the wrong magnetic order, or give one to a crystal that really has none."], "caution": "Some of these results are doubtful; see the notes after them.", "values": {"refractive_index_at_long_wavelengths": 1.98, "electronic_permittivity": 3.92, "refractive_index_at_589_nm": 2.06, "refractive_index_at_589_nm_by_polarisation": {"across c": 2.08, "along c": 2.01}, "birefringence_at_long_wavelengths": 0.055, "birefringence_at_589_nm": 0.067, "abbe_number": 17, "onset_of_direct_absorption_at_1_per_μm_eV": 4.33, "onset_above_band_gap_eV": 0.02, "onset_of_direct_absorption_at_10_per_μm_eV": 4.44, "direct_absorption_at_589_nm_per_μm": 0, "efficiency_of_an_ideal_solar_cell_0.5_μm_thick_by_direct_absorption_percent": 0.0}, "structure": {"cell": {"a": 7.178, "c": 13.752}, "sites": [["K", "2b", 0, 0, 0], ["Bi", "2c", "1/3", "2/3", 0.25], ["Mn", "2d", "2/3", "1/3", 0.25], ["Br", "12i", 0.0179, 0.3777, 0.6337]], "relaxed_in": "r²SCAN+U+rVV10 (U = 1.7 eV on Mn)", "starting_structure": "a calculated one from the Alexandria database"}, "ground_state": {"method": "r²SCAN+U+rVV10", "program": "dft", "energy_above_hull_meV_per_atom": 21, "magnetic_order": "antiferromagnetic", "kind_of_order_is_decided_in_this_method": false}, "notes_on_the_results": {"notes": ["Every transition is moved up by 0.57 eV, which makes the least direct gap 4.31 eV, as in HSE06. That is also its band gap.", "The transition across r²SCAN+U+rVV10's least direct gap is weak: its Kane energy 2|p|²/m is 0.99 eV, as a mean over polarisations (1.5 across c and 0.00 along c). That is summed over the 3 transitions within about 0.03 eV of the lowest. The first transition at that point whose mean Kane energy is 1 eV or more lies 0.36 eV higher.", "Some polarisation reaches 1 per μm at 4.31 eV, and at 4.42 eV all of them do, a spread of 0.11 eV. By axis, it is first reached at 4.32 eV across c and 4.42 eV along c.", "Up to 11 eV, the mean ε₂, smoothed by 0.1 eV, has peaks of 7.9 at 4.9 eV, 6.9 at 5.7 eV and 3.4 at 8.3 eV.", "The order of its spins splits polarisations that the given structure makes alike, so the spread of the onsets is unsure, and the birefringence may owe something to that order.", "The remaining notes are on the crystal's structure and ground state.", "The magnetic order is undecided, since the lowest states are too close to rank with confidence. The spins lie 7.2 Å or more apart and hardly couple, so they would be paramagnetic at all but the lowest temperatures.", "The gap depends on the order: in r²SCAN+U+rVV10 and on the same k-points, another state, with a net moment of 5.0 μB per formula unit, has a gap that is 0.06 eV narrower.", "The ground state's band edges weren't searched for again with spin–orbit coupling, so its gap with that may be too wide."]}, "run_times": {"this_property": ["HSE06 single point with band energies (36 atoms, 4 k-points, bands at 7 k-points, spin-polarised): 4.6 min on 32 vCPUs (Intel Xeon).", "r²SCAN+U+rVV10 single point with independent-particle optics (36 atoms, 54 k-points, 391 bands, k·p interpolation between the k-points, spin-polarised): 3.0 min on 16 vCPUs (AMD EPYC).", "r²SCAN+U+rVV10 single point with independent-particle optics (36 atoms, 54 k-points, 1 k-point for the optics, 118 empty bands, spin-polarised): 87 s on 16 vCPUs (AMD EPYC).", "Together these used 3.6 vCPU-hours."]}}